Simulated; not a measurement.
{"material": "amorphous Hf₆₇Si₂₆Zr₇ oxide", "family": "amorphous high-κ oxides", "design": {"base": "Hf", "second": "Zr", "second_percent": 7, "third": "Si", "third_percent": 26, "fourth": null, "fourth_percent": 0, "nitrogen": 0}, "nominal_atomic_percent": {"Hf": 22.33, "O": 66.67, "Si": 8.67, "Zr": 2.33}, "method": "One cell of this glass, which learned potentials quenched from the melt and DFT then relaxed. One cell's values scatter about the glass's. Springs kept the hot anions from pairing. So fast a quench leaves more disorder than a real glass has, and the composition may really crystallise or unmix. VASP then calculated the cells in r²SCAN+rVV10 at one k-point, without spin. A cell counts as relaxed if no force is over 0.15 eV/Å. A learned potential proposes how the ions follow a strain or a field, and directions in which it slides are pinned. That can leave one cell's modulus a fifth too high. The moduli are Voigt's averages, an upper bound. Neighbours are counted within 1.32 times the cation's usual distance to its three nearest anions, and their means are over the cations. The mean bond length averages each kind of bond's median. The formation energy is from the elements' crystals and molecules, whose runs had their own cutoff and k-meshes, with no correction. The electrons' responses are plain r²SCAN's. The spectrum is of independent electrons on a finer mesh, with the empty bands raised by HSE06's shift. Tauc's line is fitted where α is 30,000 to 200,000 per cm, and no gap is given where it ends well below the cells' lowest transitions. The index is at 633 nm, from ε∞ in a finite field, with that spectrum's dispersion.", "check_against_measurements": {"summary": "Against measurements on dense films and bulk glasses of oxides and oxynitrides, this method's mean error, and its root-mean-square error in a change, were: density 1% low and 5% (45 cases); Young's modulus 18% low and 21% (29 cases); index 1% high and 3% (34 cases); dielectric constant κ 3% low and 37% (76 cases); Tauc gap 13% low and 23% (31 cases, and 1 with no value). Over amorphous materials of all sorts, they were 1% high and 2% for 50 bond lengths, and 1% high and 13% for 53 coordination numbers. No formation energy or thermal conductivity was compared.", "properties": {"density": {"bar": "met", "least_change_taken_as_resolved": "12%"}, "Young's modulus": {"bar": "missed, with an error in a change of 21% (23% among films), against a bar of 11% and 64% for predicting no change", "least_change_taken_as_resolved": "26%"}, "refractive index": {"bar": "missed, with an error in a change of 4.1% among films, against a bar of 3.5% and 19% for predicting no change", "least_change_taken_as_resolved": "7%"}, "dielectric constant κ": {"bar": "missed, with an error in a change of 37% (45% among films), against a bar of 15% and 90% for predicting no change", "least_change_taken_as_resolved": "57%"}, "Tauc gap": {"bar": "missed, with an error in a change of 23%, against a bar of 9% and 39% for predicting no change", "least_change_taken_as_resolved": "26%"}, "mean bond length": {"bar": "missed, with an error in a change of 2.7% among films, against a bar of 2% and 22% for predicting no change", "least_change_taken_as_resolved": "4%"}, "mean coordination number": {"bar": "missed, with an error in a change of 13% (15% among films), against a bar of 10% and 69% for predicting no change", "least_change_taken_as_resolved": "17%"}}}, "atoms_in_the_cell": {"Hf": 22, "O": 66, "Si": 9, "Zr": 2}, "density_g_per_cm3": 7.225, "youngs_modulus_gpa": 114.62, "mean_coordination": 5.636, "mean_bond_length_angstrom": 2.016, "formation_energy_ev_per_atom": -3.498, "static_dielectric_constant": 14.892, "refractive_index": 1.933, "tauc_gap_ev": 5.816, "bulk_modulus_gpa": 90.349, "shear_modulus_gpa": 44.476, "electronic_dielectric_constant": 3.645, "hse06_gap_between_levels_at_gamma_ev": 5.592, "failures": [], "structure_from_the_learned_potential": {"cubic_cell_side_angstrom": 10.773, "positions_angstrom": {"Hf": [[5.899, 3.851, 7.183], [7.611, 3.734, 3.653], [2.09, 7.851, 2.329], [7.221, 6.734, 6.233], [3.183, 1.825, 7.623], [1.672, 5.044, 7.447], [5.546, 7.784, 2.914], [9.066, 5.436, 9.146], [10.35, 8.768, 5.239], [10.468, 2.064, 10.577], [5.245, 2.08, 9.845], [8.214, 1.114, 5.311], [3.366, 7.275, 9.34], [5.43, 10.126, 6.899], [2.755, 9.878, 4.832], [4.997, 1.804, 4.687], [1.788, 5.158, 4.129], [2.842, 10.581, 10.221], [2.117, 4.988, 0.556], [3.913, 6.768, 5.648], [0.506, 10.422, 1.73], [6.744, 7.231, 10.544]], "O": [[10.479, 6.523, 10.039], [9.6, 7.788, 3.654], [3.839, 0.495, 6.024], [4.368, 2.901, 6.175], [2.849, 6.879, 7.412], [6.973, 2.551, 8.526], [5.069, 0.8, 8.24], [3.816, 4.238, 1.281], [0.369, 8.343, 1.058], [5.81, 5.986, 1.91], [1.534, 0.815, 4.968], [7.601, 1.383, 3.249], [9.026, 3.613, 10.21], [6.762, 9.314, 9.683], [9.48, 1.438, 1.389], [2.183, 3.252, 3.812], [9.062, 2.252, 6.929], [2.26, 5.41, 9.37], [1.751, 3.102, 7.502], [4.129, 8.812, 5.998], [1.953, 0.135, 8.164], [1.147, 1.356, 2.402], [0.893, 3.521, 0.214], [7.361, 5.283, 10.421], [2.416, 9.757, 1.245], [3.189, 1.761, 9.765], [6.506, 2.873, 0.424], [1.093, 9.382, 3.506], [4.848, 0.265, 0.11], [1.43, 9.098, 6.289], [5.462, 5.744, 6.795], [7.164, 0.102, 0.977], [9.364, 10.393, 4.941], [7.16, 8.846, 3.306], [0.797, 0.38, 10.613], [10.233, 9.813, 7.467], [3.568, 0.99, 3.502], [1.31, 5.85, 2.256], [5.149, 6.645, 9.598], [5.856, 7.054, 4.767], [6.24, 0.294, 5.25], [9.236, 2.86, 4.525], [2.912, 5.002, 5.824], [7.659, 0.224, 7.375], [9.489, 9.025, 9.915], [7.885, 4.941, 7.354], [3.816, 8.706, 3.291], [0.333, 5.125, 5.51], [9.177, 1.121, 9.322], [8.163, 7.58, 1.282], [6.783, 2.843, 5.487], [7.97, 7.138, 8.851], [5.52, 3.611, 3.292], [5.598, 8.623, 0.983], [6.678, 8.542, 7.024], [2.844, 7.052, 0.584], [4.551, 3.491, 8.601], [3.872, 5.752, 3.492], [3.804, 9.202, 9.165], [1.164, 8.597, 9.153], [2.104, 7.223, 4.473], [8.096, 5.277, 4.836], [9.086, 7.714, 6.462], [9.194, 9.959, 2.253], [8.272, 4.172, 1.894], [10.433, 4.754, 7.884]], "Si": [[4.753, 4.836, 2.452], [8.272, 0.567, 2.009], [6.065, 9.98, 0.222], [7.724, 3.905, 0.419], [10.728, 8.096, 10.28], [2.033, 1.666, 3.693], [1.026, 9.637, 7.802], [8.556, 8.407, 2.595], [8.226, 1.579, 8.161]], "Zr": [[8.444, 9.085, 8.198], [9.441, 4.196, 6.091]]}}, "structure_relaxed_by_dft": {"cubic_cell_side_angstrom": 10.758, "positions_angstrom": {"Hf": [[5.883, 3.838, 7.197], [7.593, 3.702, 3.665], [2.097, 7.826, 2.298], [7.201, 6.713, 6.23], [3.163, 1.848, 7.628], [1.666, 5.053, 7.388], [5.548, 7.765, 2.893], [9.058, 5.429, 9.139], [10.34, 8.749, 5.228], [10.471, 2.071, 10.623], [5.19, 2.146, 9.895], [8.15, 1.071, 5.381], [3.349, 7.29, 9.259], [5.274, 10.015, 7.106], [2.771, 9.871, 4.804], [5.0, 1.73, 4.761], [1.78, 5.128, 4.084], [2.828, 10.565, 10.163], [2.146, 5.005, 0.502], [3.912, 6.747, 5.583], [0.508, 10.401, 1.732], [6.725, 7.205, 10.534]], "O": [[10.496, 6.519, 10.011], [9.593, 7.766, 3.646], [3.804, 0.461, 6.088], [4.348, 2.885, 6.207], [2.833, 6.881, 7.342], [6.951, 2.567, 8.584], [5.044, 0.894, 8.264], [3.86, 4.227, 1.195], [0.369, 8.334, 1.06], [5.821, 5.988, 1.859], [1.545, 0.837, 4.953], [7.55, 1.34, 3.294], [9.046, 3.625, 10.224], [6.731, 9.326, 9.641], [9.477, 1.434, 1.448], [2.288, 3.242, 3.749], [9.022, 2.258, 6.97], [2.284, 5.433, 9.305], [1.723, 3.117, 7.482], [4.109, 8.78, 5.958], [1.923, 0.167, 8.157], [1.189, 1.358, 2.367], [0.913, 3.554, 0.183], [7.35, 5.271, 10.421], [2.427, 9.73, 1.204], [3.136, 1.769, 9.782], [6.526, 2.864, 0.477], [1.107, 9.369, 3.489], [4.827, 0.259, 0.088], [1.438, 9.097, 6.272], [5.44, 5.722, 6.763], [7.16, 0.108, 0.978], [9.325, 10.356, 4.948], [7.147, 8.844, 3.298], [0.804, 0.377, 10.603], [10.214, 9.793, 7.447], [3.588, 0.909, 3.526], [1.341, 5.834, 2.204], [5.131, 6.669, 9.543], [5.86, 7.033, 4.741], [6.201, 0.255, 5.387], [9.189, 2.816, 4.557], [2.913, 4.986, 5.763], [7.659, 0.231, 7.449], [9.48, 9.015, 9.885], [7.861, 4.926, 7.369], [3.814, 8.668, 3.274], [0.334, 5.076, 5.46], [9.183, 1.147, 9.377], [8.146, 7.573, 1.272], [6.743, 2.819, 5.494], [7.957, 7.122, 8.85], [5.52, 3.622, 3.279], [5.592, 8.615, 0.967], [6.648, 8.524, 7.018], [2.844, 7.074, 0.52], [4.52, 3.533, 8.622], [3.869, 5.761, 3.419], [3.871, 9.246, 8.932], [1.212, 8.623, 9.154], [2.076, 7.187, 4.434], [8.073, 5.252, 4.848], [9.066, 7.694, 6.45], [9.187, 9.935, 2.253], [8.3, 4.175, 1.923], [10.423, 4.808, 7.851]], "Si": [[4.77, 4.821, 2.403], [8.251, 0.558, 2.044], [6.061, 9.98, 0.216], [7.739, 3.905, 0.45], [10.721, 8.095, 10.264], [2.071, 1.66, 3.667], [1.021, 9.647, 7.774], [8.545, 8.391, 2.593], [8.21, 1.593, 8.223]], "Zr": [[8.416, 9.071, 8.173], [9.424, 4.172, 6.092]]}}, "run_times": ["melt and quench on the learned potential PET-MAD-S 1.6, 6 runs (99 to 102 atoms): 4,105 to 4,655 s each on 4 vCPUs (Intel Xeon).", "r²SCAN+rVV10 relaxation in VASP, 6 runs (99 to 102 atoms): 333 to 1,323 s each on 16 vCPUs (AMD EPYC, Intel Xeon).", "r²SCAN response to a field in VASP, 4 runs (99 to 102 atoms): 865 to 2,069 s each on 16 vCPUs (AMD EPYC, Intel Xeon).", "r²SCAN+rVV10 force constants in VASP, 4 runs (99 to 102 atoms): 482 to 762 s each on 16 vCPUs (AMD EPYC, Intel Xeon).", "r²SCAN+rVV10 elastic constants in VASP, 6 runs (99 to 102 atoms): 737 to 1,438 s each on 16 vCPUs (AMD EPYC, Intel Xeon).", "HSE06 levels in VASP, 4 runs (99 to 102 atoms): 147 to 287 s each on 16 vCPUs (AMD EPYC, Intel Xeon).", "r²SCAN optical spectrum in VASP, 4 runs (99 to 102 atoms): 454 to 1,005 s each on 16 vCPUs (AMD EPYC, Intel Xeon).", "r²SCAN response to a field in VASP (again, by damped steps, as the Born charges had missed their sum rule) (99 atoms): 2,110 s on 16 vCPUs (Intel Xeon)."]}